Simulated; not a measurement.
{"formula": "Be4TeO7", "space_group": "F-43m", "property": "orbital make-up of the electronic states", "method": {"name": "r²SCAN, with Löwdin's projections of the states", "program": "our DFT code", "known_error": "In our tests on 61 crystals, our DFT code and VASP agreed within 0.05 eV on a centre and 1 point on a share nine times in ten, but another choice of orbitals often changes a share by 10 to 60% of itself, and typically moves a centre by 0.1 eV, or by 0.3 for an early metal's d and 0.7 for a metal's p."}, "notes": ["Our DFT code projects the states on free atoms' orbitals, made orthogonal by Löwdin's method, and our own script averages over energy, so counts and shares are approximate.", "A shell's centre is the mean energy of the middle 80% of its filled states, over all its element's atoms, and its marks are the means around their 10% and 90% points. Its count includes its share of the bonds, so a formally empty shell has one too.", "What a shell has below the lowest energy that is counted, as in the 2s bands of N, O and F, is left out, so its count can be short.", "Energies are from the valence-band top, and states are counted down to −12 eV, or −17 for Te 5s. A shell may have gaps between its marks, so its centre is a mean and needn't be a level. Weight in a distant band can pull a mark far out, and the centre too.", "The shares of the highest filled and the lowest empty state are means over any states that are degenerate with them. Those within 0.3 eV can differ, since a flatter band nearby can outweigh that state.", "The rest of the states lies in shells that aren't named, such as most elements' outer s, or in no orbital, as between the atoms.", "These states are calculated without spin–orbit coupling, which would split Te 5p.", "The remaining notes are on the crystal's structure and ground state.", "The gap in r²SCAN is typically 20 to 30% too narrow, by our tests."], "structure": {"cell": {"a": 7.581}, "sites": [["Be", "16e", 0.373, 0.373, 0.373], ["Te", "4a", 0, 0, 0], ["O", "4c", 0.25, 0.25, 0.25], ["O", "24f", 0.2533, 0, 0]], "relaxed_in": "r²SCAN", "starting_structure": "a measured one from the Crystallography Open Database"}, "values": {"filled_shells": {"Te 5s": {"electrons_per_atom": 0.7, "centre_eV": -9.98, "lower_mark_eV": -10.6, "upper_mark_eV": -9.1}, "Te 5p": {"electrons_per_atom": 1.3, "centre_eV": -5.92, "lower_mark_eV": -7.0, "upper_mark_eV": -4.0}, "O 2p": {"electrons_per_atom": 5.0, "centre_eV": -2.98, "lower_mark_eV": -6.1, "upper_mark_eV": -0.7}}, "shares_within_0.3_eV_of_the_valence_band_top_percent": {"O 2p": 99, "the rest": 1}, "shares_within_0.3_eV_of_the_conduction_band_bottom_percent": {"Te 5s": 37, "O 2p": 26, "the rest": 37}, "shares_of_the_highest_filled_state_percent": {"O 2p": 99, "the rest": 1}, "shares_of_the_lowest_empty_state_percent": {"Te 5s": 38, "O 2p": 23, "the rest": 39}}, "ground_state": {"method": "r²SCAN", "program": "our DFT code", "energy_above_hull_meV_per_atom": 0, "magnetic_order": "none"}, "run_times": {"this_property": ["Our DFT code, r²SCAN single point with density of states (12 atoms, 6×6×6 k-mesh, 13×13×13 k-mesh for the density of states): 6 s on 16 vCPUs (AMD EPYC)."]}}